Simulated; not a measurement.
{"formula": "Ba2MgFe2B2P4O18", "space_group": "P1", "property": "orbital make-up of the electronic states", "method": {"name": "r²SCAN+U (U = 2.5 eV on Fe), with Löwdin's projections of the states", "program": "our DFT code", "known_error": "In our tests on eleven compounds of Cr to Ni, VASP's U, which acts on other orbitals than our DFT code's, gave the d states 1 to 9 points more of the valence edge, in one made the lowest empty state another band's, and moved the d states' centre up by up to 0.4 eV and the anion's p down by up to 0.6 in the five where those were compared, while another choice of orbitals often changes a share by 10 to 60% of itself."}, "notes": ["Our DFT code projects the states on free atoms' orbitals, made orthogonal by Löwdin's method, and our own script averages over energy, so counts and shares are approximate.", "A shell's centre is the mean energy of the middle 80% of its filled states, over all its element's atoms, and its marks are the means around their 10% and 90% points. Its count includes its share of the bonds, so a formally empty shell has one too.", "Energies are from the valence-band top, and states are counted down to −12 eV, or −17 for Ba 5p. A shell may have gaps between its marks, so its centre is a mean and needn't be a level. Weight in a distant band can pull a mark far out, and the centre too.", "The U lowers the filled states of the shell that it acts on and raises the empty ones, so these figures depend on its size.", "The shares of the highest filled and the lowest empty state are means over any states that are degenerate with them. Those within 0.3 eV can differ, since a flatter band nearby can outweigh that state.", "The rest of the states lies in shells that aren't named, such as most elements' outer s, or in no orbital, as between the atoms. Most metals' empty p shells aren't projected on, so their neighbours' counts and shares take in part of that weight.", "The empty d shell of Ba is projected on for the shares, and not for the counts.", "The d shell of Ba is wide enough to take in part of the neighbours' states, so its weight in the filled states can be too high.", "These states are calculated without spin–orbit coupling, which would split Ba 5p.", "The remaining notes are on the crystal's structure and ground state.", "In our tests on oxides, the gap in r²SCAN with a U missed measured ones by 0.5 eV on average, and was about as often too wide as too narrow.", "r²SCAN+U can choose the wrong magnetic order, or give one to a crystal that really has none."], "caution": "Some of these results are doubtful; see the notes after them.", "structure": {"cell": {"a": 5.333, "b": 8.173, "c": 9.071, "alpha": 85.84, "beta": 89.51, "gamma": 79.43}, "sites": [["Ba", "1a", 0, 0, 0], ["Ba", "1a", 0.4953, 0.2312, 0.4247], ["Mg", "1a", 0.0244, 0.6669, 0.2605], ["Fe", "1a", 0.0508, 0.9041, 0.5643], ["Fe", "1a", 0.4537, 0.3061, 0.885], ["B", "1a", 0.678, 0.607, 0.9504], ["B", "1a", 0.8013, 0.5993, 0.4994], ["P", "1a", 0.4903, 0.8086, 0.3026], ["P", "1a", 0.5293, 0.91, 0.7872], ["P", "1a", 0.9716, 0.3701, 0.1419], ["P", "1a", 0.9843, 0.2947, 0.6583], ["O", "1a", 0.077, 0.4231, 0.2851], ["O", "1a", 0.1828, 0.2753, 0.0523], ["O", "1a", 0.248, 0.3341, 0.6802], ["O", "1a", 0.2708, 0.867, 0.7546], ["O", "1a", 0.3143, 0.7595, 0.1884], ["O", "1a", 0.344, 0.9386, 0.3971], ["O", "1a", 0.4923, 0.0474, 0.8972], ["O", "1a", 0.5007, 0.5266, 0.919], ["O", "1a", 0.5835, 0.6393, 0.4057], ["O", "1a", 0.6788, 0.9507, 0.6515], ["O", "1a", 0.7113, 0.7613, 0.881], ["O", "1a", 0.7296, 0.858, 0.2326], ["O", "1a", 0.7573, 0.2733, 0.167], ["O", "1a", 0.7932, 0.4555, 0.5865], ["O", "1a", 0.8497, 0.2458, 0.7966], ["O", "1a", 0.8724, 0.5549, 0.0618], ["O", "1a", 0.9901, 0.6866, 0.4847], ["O", "1a", 0.9978, 0.1664, 0.5401]], "relaxed_in": "r²SCAN+U (U = 2.5 eV on Fe)", "starting_structure": "a calculated one from the Materials Project"}, "values": {"filled_shells": {"Ba 5p": {"electrons_per_atom": 5.9, "centre_eV": -12.45, "lower_mark_eV": -12.7, "upper_mark_eV": -11.0}, "Fe 3d": {"electrons_per_atom": 6.2, "centre_eV": -3.5, "lower_mark_eV": -6.4, "upper_mark_eV": -0.5}, "B 2p": {"electrons_per_atom": 1.1, "centre_eV": -7.15, "lower_mark_eV": -10.6, "upper_mark_eV": -3.7}, "P 3p": {"electrons_per_atom": 1.0, "centre_eV": -7.12, "lower_mark_eV": -9.4, "upper_mark_eV": -4.5}, "O 2p": {"electrons_per_atom": 5.0, "centre_eV": -4.95, "lower_mark_eV": -8.3, "upper_mark_eV": -2.6}}, "shares_within_0.3_eV_of_the_valence_band_top_percent": {"Fe 3d": 92, "O 2p": 6, "the rest": 2}, "shares_within_0.3_eV_of_the_conduction_band_bottom_percent": {"Fe 3d": 87, "O 2p": 3, "Ba 5d": 2, "B 2p": 1, "P 3p": 1, "the rest": 6}, "shares_of_the_highest_filled_state_percent": {"Fe 3d": 92, "O 2p": 6, "the rest": 2}, "shares_of_the_lowest_empty_state_percent": {"Fe 3d": 63, "Ba 5d": 5, "O 2p": 4, "B 2p": 2, "the rest": 26}}, "ground_state": {"method": "r²SCAN+U", "program": "our DFT code", "energy_above_hull_meV_per_atom": 85, "magnetic_order": "ferrimagnetic"}, "notes_on_the_results": {"notes": ["What a shell has below the lowest energy that is counted, as in the 2s bands of N, O and F, is left out, so its count can be short. That limit may run through a band here, so the marks and centres of B 2p may depend on it.", "The highest energy at which Ba 5p holds most of the states is −12.24 eV, and the next band begins 0.05 eV above that.", "The remaining notes are on the crystal's structure and ground state.", "Another structure of this formula, one from the Materials Project in space group P1 too but with its atoms arranged differently, lies 75 meV per atom below the crystal.", "The electrons with a U may settle in several states, and this is the lowest that a search found in this cell."]}, "run_times": {"this_property": ["Our DFT code, r²SCAN+U single point with density of states, 2 runs (29 atoms, 45 k-points, 462-point k-mesh for the density of states, spin-polarised): 7.0 to 30 min each on 16 vCPUs.", "Of these, the runs added for the analysis of the shells (methods run: r²SCAN+U) used 1.9 vCPU-hours.", "Of these, the runs added for the analysis of the band edges (methods run: r²SCAN+U) used 8.0 vCPU-hours.", "A calculation may also rest on runs that weren't added for it."]}}